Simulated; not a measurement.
{"formula": "Sr2Ni3CuGe2", "space_group": "P3m1", "property": "Bader charges", "method": {"name": "r²SCAN, with Bader's analysis of the density", "program": "our DFT code", "known_error": "In our tests on over 100 crystals, our DFT code's and VASP's mean charges of an element differed by 0.01 e in the median, and by about 0.3 e at most, in perchlorates, where our DFT code's match a calculation with all the electrons."}, "notes": ["A Bader charge is not an oxidation state: in a salt it's usually smaller, and in an alloy it also counts how the atoms share the space.", "Our own script averages the atoms' charges, and gives any maximum of the density on a bond between two like atoms of a non-metal or metalloid to those atoms.", "Electrons between the atoms, as in an electride, count as an atom's unless the density has a maximum there."], "values": {"mean_charges_e": {"Sr": 1.35, "Ni": -0.47, "Cu": -0.32, "Ge": -0.49}, "mean_basin_volumes_Å3": {"Sr": 20.4, "Ni": 17.2, "Cu": 17.3, "Ge": 22.4}}, "structure": {"cell": {"a": 4.122, "c": 10.508}, "sites": [["Sr", "1a", 0, 0, 0], ["Sr", "1b", "1/3", "2/3", 0.4934], ["Ni", "1a", 0, 0, 0.2771], ["Ni", "1a", 0, 0, 0.7168], ["Ni", "1b", "1/3", "2/3", 0.2113], ["Cu", "1b", "1/3", "2/3", 0.7833], ["Ge", "1c", "2/3", "1/3", 0.2447], ["Ge", "1c", "2/3", "1/3", 0.7317]], "relaxed_in": "r²SCAN", "starting_structure": "a calculated one from the Open Quantum Materials Database"}, "ground_state": {"method": "r²SCAN", "program": "our DFT code", "energy_above_hull_meV_per_atom": 32, "magnetic_order": "none"}, "run_times": {"this_property": ["Our DFT code, r²SCAN single point with Bader charges (8 atoms, 576 k-points): 35 s on 4 vCPUs (AMD EPYC)."]}}